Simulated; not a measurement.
{"formula": "RbKVSeS2", "space_group": "C2/m", "property": "relaxed structure and formation energy", "method": {"name": "r²SCAN+rVV10", "program": "dft"}, "notes": ["A learned potential took the relaxation's first steps, and DFT finished it. No distortion of lower symmetry was looked for, except any that an order of spins or orbitals brings, so the crystal may be unstable against one.", "The hull is built from a list of measured and predicted phases of these elements, in the same method. Most of those were relaxed by a learned potential and then loosely by DFT, which in a few left the potential's cell as it was.", "In our tests the cohesive energies of 22 transition metals missed by 0.4 eV per atom on average, and a compound carries its elements' errors in proportion.", "A label such as S1 counts that element's sites, in the structure's order.", "Our list of phases has no other structure of this formula, so none was compared."], "caution": "Some of these results are doubtful; see the notes after them.", "structure": {"cell": {"a": 13.327, "b": 6.904, "c": 9.602, "beta": 127.22}, "sites": [["Rb", "4i", 0.2008, 0, 0.8114], ["K", "4i", 0.4119, 0, 0.6485], ["V", "4i", 0.1084, 0, 0.169], ["Se", "4i", 0.3061, 0, 0.2404], ["S", "4g", 0, 0.254, 0], ["S", "4i", 0.1112, 0, 0.3939]], "relaxed_in": "r²SCAN+rVV10", "before_relaxation": {"source": "a calculated one from the Open Quantum Materials Database", "space_group": "P-1", "cell": {"a": 7.001, "b": 7.53, "c": 8.359, "alpha": 75.66, "beta": 68.62, "gamma": 66.34}, "sites": [["Rb", "2i", 0.1566, 0.4349, 0.2019], ["K", "2i", 0.4109, 0.8198, 0.3556], ["V", "2i", 0.1209, 0.9488, 0.8356], ["Se", "2i", 0.3288, 0.6332, 0.7731], ["S", "2i", 0.1287, 0.1574, 0.6064], ["S", "2i", 0.2243, 0.0339, 0.0212]]}}, "values": {"formation_energy_eV_per_atom": -1.345, "energy_above_hull_meV_per_atom": 3, "cohesive_energy_eV_per_atom": 3.94, "band_gap_eV": 0.84, "gap_is_direct": false, "least_direct_gap_eV": 0.98, "density_g_per_cm3": 3.01, "volume_Å3_per_atom": 29.32, "magnetic_order": "none", "dimensions_of_bonding": 3, "is_polar": false, "nearest_neighbours_Å": {"V–S": 2.14, "V–Se": 2.29, "K–S": 3.19, "Rb–S": 3.36}, "neighbours": {"Rb": "4 S (1 at 3.36, 1 at 3.42 and 2 at 3.65 Å) and 3 Se (1 at 3.46 and 2 at 3.48 Å) [distorted RbS₄Se₃ pentagonal bipyramid]", "K": "5 S (1 at 3.19, 2 at 3.30 and 2 at 3.47 Å) and 2 Se at 3.23 and 3.27 Å", "V": "3 S (1 at 2.14 and 2 at 2.23 Å), 1 Se at 2.29 Å and 1 V at 2.75 Å [VS₃Se tetrahedron, angles 104 to 113°]", "Se": "1 V at 2.29 Å, 2 K at 3.23 and 3.27 Å and 3 Rb (1 at 3.46 and 2 at 3.48 Å)", "S1": "2 V at 2.23 Å (76° apart), 2 K at 3.30 Å and 2 Rb at 3.65 Å", "S2": "1 V at 2.14 Å, 3 K (1 at 3.19 and 2 at 3.47 Å) and 2 Rb at 3.36 and 3.42 Å"}, "shortest_distances_of_other_pairs_Å": {"K–V": 3.88, "Rb–K": 3.96}, "lowest_mixture_of_other_formulas": [{"formula": "K3VS4", "space_group": "Pnma", "share_of_atoms": 0.444, "formation_energy_eV_per_atom": -1.392, "structure_is_from": "the Materials Project"}, {"formula": "Rb3VSe4", "space_group": "Pnma", "share_of_atoms": 0.333, "formation_energy_eV_per_atom": -1.274, "structure_is_from": "Alexandria"}, {"formula": "VS", "space_group": "P6_3/mmc", "share_of_atoms": 0.111, "formation_energy_eV_per_atom": -1.338, "structure_is_from": "the Materials Project"}, {"formula": "Rb3VS4", "space_group": "Pnma", "share_of_atoms": 0.111, "formation_energy_eV_per_atom": -1.405, "structure_is_from": "the Materials Project"}], "energy_above_that_mixture_meV_per_atom": 3}, "notes_on_the_results": {"notes": ["The crystal's relaxation began in space group P-1 with 12 atoms in the primitive cell, and ended within 0.03 Å of the higher symmetry of space group C2/m.", "Through its 1 Se and 3 S, V shares an edge with 1 V. That count leaves out Rb and K.", "The formation energy is relative to bcc Rb, bcc K, bcc V, trigonal Se and orthorhombic S₈.", "No lower state came from starting with parallel or opposed spins.", "The band gap is indirect, from the zone-boundary point k = (0.5, 0.5, −0.5) to Γ. The least direct gap lies at a point near k = (0.21, 0.46, −0.26). Here k is in the reciprocal axes of the conventional cell.", "At its size, the gap in r²SCAN+rVV10 is typically 20 to 40% too narrow, by our tests, and can be under half the real one."], "on_the_method": {"known_error": "On compounds with a large volume per atom in our tests, it missed measured formation enthalpies by 0.06 eV per atom and volumes by 1.7% on average. Its competing phases and elements may have used any of our builds. Put on one zero, their energies agreed within 0.13 meV per atom in nine of ten, but about one magnetic run in fifty ended in another state."}}, "run_times": {"relaxation_and_ground_state": ["The learned potential PET-OMat, first guess at the structure, which DFT may not use (12 atoms): 9 s on 4 vCPUs (Intel Xeon).", "r²SCAN+rVV10 single point, 5 runs (12 atoms): from 5 s (48 k-points, light settings) to 23 s (48 k-points, spin-polarised, light settings) on 16 vCPUs, summing to 61 s.", "r²SCAN+rVV10 relaxation, 4 runs (12 atoms): from 9 s (60 k-points, 4 steps) to 35 s (60 k-points, spin-polarised, 11 steps) on 16 vCPUs, summing to 85 s.", "r²SCAN+rVV10 single point with band energies, 2 runs (12 atoms, 80 k-points): 9 s (bands at 53 k-points) and 15 s (bands at 202 k-points) on 16 vCPUs (AMD EPYC).", "Together these used 46 vCPU-minutes."]}}